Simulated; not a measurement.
{"formula": "Y5GaTe4", "space_group": "I4/m", "property": "electric field gradients and quadrupole couplings", "method": {"name": "r²SCAN+rVV10", "program": "dft", "known_error": "In our tests on 74 crystals, 83 quadrupole couplings of various elements lay typically 10% from the measured ones, and within 25% four times in five, though small ones can be far off."}, "notes": ["The gradients are for atoms at rest. Vzz is the tensor's principal value of largest size. A coupling is the size of eQVzz/h, for the isotope's tabulated quadrupole moment Q (Stone, IAEA, INDC(NDS)-0833, 2021). A site's number counts its element's sites in the structure's order.", "Spin–orbit coupling is left out, which can move the gradients at and beside Te. In our tests it moved some heavy elements' by next to nothing, and Bi's in Bi₂Se₃ by over half."], "caution": "Some of these results are doubtful; see the notes after them.", "values": {"sites": {"Y1": {"Vzz_1e21_V_per_m2": -6.91, "asymmetry": 0.0}, "Y2": {"Vzz_1e21_V_per_m2": -3.84, "asymmetry": 0.34}, "Ga": {"Vzz_1e21_V_per_m2": 3.13, "asymmetry": 0.0, "Vzz_axis": "along c (towards a neighbouring Y)", "isotope": "69Ga", "quadrupole_coupling_size_MHz": 12.9, "highest_NQR_line_MHz": 6.46}, "Te": {"Vzz_1e21_V_per_m2": 4.26, "asymmetry": 0.16}}}, "structure": {"cell": {"a": 9.676, "c": 6.088}, "sites": [["Y", "2a", 0, 0, 0], ["Y", "8h", 0.2228, 0.4042, 0], ["Ga", "2b", 0, 0, 0.5], ["Te", "8h", 0.0923, 0.695, 0]], "relaxed_in": "r²SCAN+rVV10", "starting_structure": "a calculated one from the Alexandria database"}, "ground_state": {"method": "r²SCAN+rVV10", "program": "dft", "energy_above_hull_meV_per_atom": 7, "magnetic_order": "none"}, "notes_on_the_results": {"notes": ["By Löwdin's projections, Ga's p orbital along the axis of Vzz holds 0.93 electrons, and the two across it 0.98 each on average. These counts move charge from anions to cations, so they compare only between sites with like neighbours, and to about 0.03 electron. In our tests an imbalance of under 0.2 electron followed the gradient poorly.", "At Y1, Y2 and Te, a coarser mesh of k-points may change the gradient by up to a quarter, or by 0.04 × 10²¹ V/m² where it is small."]}, "run_times": {"this_property": ["r²SCAN+rVV10 single point with electric field gradients, 2 runs (10 atoms): 17 s (768 k-points) and 26 s (1,372 k-points) on 16 vCPUs (AMD EPYC).", "r²SCAN+rVV10 single point (10 atoms, 320 k-points): 15 s on 16 vCPUs (AMD EPYC).", "Together these used 15 vCPU-minutes."]}}